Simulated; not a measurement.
{"series": "Ir on Ta's site in different crystals", "what_changes": "the host, in order of its band gap", "about": "These values are gathered from the members' own records, and the series may have further members that aren't given here. A pair of members is compared in the methods that have both. The methods disagree on it if two put it in opposite orders, each by more than any stated margin, and it's otherwise too close to tell if one is within that margin. Signs are counted likewise. A percentage is null where the mean size is within the margin. Agreement between methods doesn't show that they're right.", "quantities": [{"quantity": "the donor level, at which it stops being positive, in eV below the conduction-band bottom", "methods_and_checks": ["Each member is one guest atom in a supercell at one k-point, corrected for the cell's size, and usually by a larger cell in r²SCAN, which in narrow gaps has four. With VASP its structures were searched for in PBEsol and relaxed in r²SCAN, with rVV10 where that is named. The hybrids HSE06 and DD-RSH-CAM, in our DFT code, start mainly from those and from each other's, and r²SCAN's levels are set against HSE06's band edges, so the three aren't independent. Spin–orbit coupling is left out. Where an element has several sites, members may be on different ones. A value that isn't settled is left out, and the members' own records have further doubts. On 104 measured levels r²SCAN was 14% of the gap off on average, which passed our mark. It missed on 3d metals on a site and in Ge. On 105 measured levels HSE06 was 13% of the gap off on average, which passed our mark. It missed on 3d metals on a site, on interstitials and in Ge. On 98 measured levels DD-RSH-CAM was 16% of the gap off on average, which passed our mark. It missed on 3d metals on a site, on interstitials, in Ge, on single acceptors, on interstitial hydrogen and on 3d metals. The tests of the method as it's run here weren't blind: the calculation, and our rules for which values count, were refined after results on those cases had been seen, though nothing was fitted to them. In earlier blind tests against measurement, all three passed our mark on hydrogen and missed it on single donors, and r²SCAN passed it on 3d metals and missed it on single acceptors. A level in the gap is never negative, so the tally of signs says nothing here."], "members": [{"member": "Ta3N5 (Cmcm)", "note": "It is (+2/0) in HSE06. It is (+2/−1) in DD-RSH-CAM.", "r²SCAN": 1.34, "HSE06": 1.31, "DD-RSH-CAM": 1.23}, {"member": "SrBi2Ta2O9 (Cmc2_1)", "note": "It isn't settled in DD-RSH-CAM. It has no larger supercell. It was also given starting structures that our other runs suggested, which other members may have lacked.", "r²SCAN": 2.34, "HSE06": 2.58}, {"member": "Ta2O5 (C2/c)", "r²SCAN": 2.91, "HSE06": 3.13, "DD-RSH-CAM": 3.59}], "agreement": {"margin": 0.05, "all methods": {"on_each_member's_sign": {"agree": 3, "disagree": 0}, "on_each_pair's_order": {"agree": 3, "disagree": 0}}, "HSE06 against r²SCAN": {"on_each_member's_sign": {"agree": 3, "disagree": 0}, "on_each_pair's_order": {"agree": 3, "disagree": 0}, "mean_difference": 0.143, "mean_absolute_difference_as_percent_of_the_mean_size": 7.4, "mean_absolute_difference_in_changes_between_members_as_percent_of_their_mean_size": 17.2}, "DD-RSH-CAM against r²SCAN": {"on_each_member's_sign": {"agree": 2, "disagree": 0}, "on_each_pair's_order": {"agree": 1, "disagree": 0}, "mean_difference": 0.285, "mean_absolute_difference_as_percent_of_the_mean_size": 18.6, "mean_absolute_difference_in_changes_between_members_as_percent_of_their_mean_size": 50.3}}}, {"quantity": "the acceptor level, at which it turns negative, in eV above the valence-band top", "methods_and_checks": ["Each member is one guest atom in a supercell at one k-point, corrected for the cell's size, and usually by a larger cell in r²SCAN, which in narrow gaps has four. With VASP its structures were searched for in PBEsol and relaxed in r²SCAN, with rVV10 where that is named. The hybrids HSE06 and DD-RSH-CAM, in our DFT code, start mainly from those and from each other's, and r²SCAN's levels are set against HSE06's band edges, so the three aren't independent. Spin–orbit coupling is left out. Where an element has several sites, members may be on different ones. A value that isn't settled is left out, and the members' own records have further doubts. On 104 measured levels r²SCAN was 14% of the gap off on average, which passed our mark. It missed on 3d metals on a site and in Ge. On 105 measured levels HSE06 was 13% of the gap off on average, which passed our mark. It missed on 3d metals on a site, on interstitials and in Ge. On 98 measured levels DD-RSH-CAM was 16% of the gap off on average, which passed our mark. It missed on 3d metals on a site, on interstitials, in Ge, on single acceptors, on interstitial hydrogen and on 3d metals. The tests of the method as it's run here weren't blind: the calculation, and our rules for which values count, were refined after results on those cases had been seen, though nothing was fitted to them. In earlier blind tests against measurement, all three passed our mark on hydrogen and missed it on single donors, and r²SCAN passed it on 3d metals and missed it on single acceptors. A level in the gap is never negative, so the tally of signs says nothing here."], "members": [{"member": "Ta3N5 (Cmcm)", "note": "It is (+2/−1) in DD-RSH-CAM.", "r²SCAN": 1.01, "HSE06": 1.01, "DD-RSH-CAM": 1.08}, {"member": "SrBi2Ta2O9 (Cmc2_1)", "note": "It isn't settled in DD-RSH-CAM. It has no larger supercell. It was also given starting structures that our other runs suggested, which other members may have lacked.", "r²SCAN": 2.13, "HSE06": 1.99}, {"member": "Ta2O5 (C2/c)", "r²SCAN": 2.32, "HSE06": 2.23, "DD-RSH-CAM": 2.78}], "agreement": {"margin": 0.05, "all methods": {"on_each_member's_sign": {"agree": 3, "disagree": 0}, "on_each_pair's_order": {"agree": 3, "disagree": 0}}, "HSE06 against r²SCAN": {"on_each_member's_sign": {"agree": 3, "disagree": 0}, "on_each_pair's_order": {"agree": 3, "disagree": 0}, "mean_difference": -0.0767, "mean_absolute_difference_as_percent_of_the_mean_size": 4.2, "mean_absolute_difference_in_changes_between_members_as_percent_of_their_mean_size": 10.7}, "DD-RSH-CAM against r²SCAN": {"on_each_member's_sign": {"agree": 2, "disagree": 0}, "on_each_pair's_order": {"agree": 1, "disagree": 0}, "mean_difference": 0.265, "mean_absolute_difference_as_percent_of_the_mean_size": 15.9, "mean_absolute_difference_in_changes_between_members_as_percent_of_their_mean_size": 29.8}}}, {"quantity": "formation energy from the elements at 0 K, with the Fermi level in mid-gap, in eV", "methods_and_checks": ["The guest comes from its element at 0 K, and any atom that it replaces returns to its own, so no compound limits their chemical potentials. The Fermi level is in the middle of HSE06's gap, and each method has its own lowest charge there. The elements have r²SCAN's structures and magnetic orders in each method, but for weak moments and moves worth under 0.05 eV, and any change that r²SCAN found in a larger supercell is added in each. Unless it's noted otherwise, the r²SCAN and rev-vdW-DF2 values are VASP's, shifted by our DFT code's difference from it on single points in r²SCAN. The HSE06 value comes from the same code and supercells as its levels, with no dispersion forces. The rev-vdW-DF2 value comes from single points in VASP on r²SCAN's structures and spins, at each charge within 0.5 eV of the lowest in r²SCAN. HSE06's and rev-vdW-DF2's formation energies haven't been checked against measurements."], "members": [{"member": "Ta3N5 (Cmcm)", "note": "HSE06's value rests on elemental Ir and Ta, and a hybrid is poorly suited to a metal with partly filled d bands.", "r²SCAN": 7.02, "HSE06": 6.94, "rev-vdW-DF2": 6.63}, {"member": "SrBi2Ta2O9 (Cmc2_1)", "note": "HSE06's value rests on elemental Ir and Ta, and a hybrid is poorly suited to a metal with partly filled d bands. It has no larger supercell. It was also given starting structures that our other runs suggested, which other members may have lacked.", "r²SCAN": 8.69, "HSE06": 8.72, "rev-vdW-DF2": 8.36}, {"member": "Ta2O5 (C2/c)", "note": "HSE06's value rests on elemental Ir and Ta, and a hybrid is poorly suited to a metal with partly filled d bands.", "r²SCAN": 9.02, "HSE06": 8.86, "rev-vdW-DF2": 8.68}], "agreement": {"margin": 0.1, "all methods": {"on_each_member's_sign": {"agree": 3, "disagree": 0}, "on_each_pair's_order": {"agree": 3, "disagree": 0}}, "HSE06 against r²SCAN": {"on_each_member's_sign": {"agree": 3, "disagree": 0}, "on_each_pair's_order": {"agree": 3, "disagree": 0}, "mean_difference": -0.07, "mean_absolute_difference_as_percent_of_the_mean_size": 1.1, "mean_absolute_difference_in_changes_between_members_as_percent_of_their_mean_size": 9.5}, "rev-vdW-DF2 against r²SCAN": {"on_each_member's_sign": {"agree": 3, "disagree": 0}, "on_each_pair's_order": {"agree": 3, "disagree": 0}, "mean_difference": -0.353, "mean_absolute_difference_as_percent_of_the_mean_size": 4.3, "mean_absolute_difference_in_changes_between_members_as_percent_of_their_mean_size": 3.0}}}]}